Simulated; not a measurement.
{"material": "amorphous C₅₇Si₂₄B₁₃H₆ at 2.002 g/cm³", "nominal_atomic_percent": {"B": 13.0, "C": 57.0, "H": 6.0, "Si": 24.0}, "how_its_cells_were_made": "Learned potentials (NEPs) cooled 6 melts of about 105 atoms (starting temperature 3500 to 4000 K) at 7.7 to 35 K/ps, at the stated density. Of several coolings of each, the amorphous one of lowest energy was annealed by the learned potential PET-MAD. The amorphous ones were 4 from NEP89 and 1 from the NEP fitted to PBEsol. VASP, in r²SCAN+rVV10 without spin, then relaxed each glass's atoms at 0 K. Springs hindered gas molecules from forming while it was hot. The density is an input. So fast a quench leaves far more dangling bonds than a real film has, and the composition may really crystallise or unmix.", "remarks": ["Some of these results are doubtful; see the notes after them."], "cell": "Number 2 of 5. One cell's values scatter about the glass's.", "atoms_in_the_cell": {"B": 13, "C": 59, "H": 7, "Si": 25}, "structure": {"method": "A learned potential's quench, last relaxed in r²SCAN+rVV10 by our DFT code.", "cubic_cell_side_angstrom": 10.893, "positions_angstrom": {"B": [[8.07, 3.77, 2.98], [7.0, 4.15, 8.74], [0.81, 2.54, 9.73], [4.89, 7.95, 5.42], [8.29, 3.44, 8.08], [4.58, 9.89, 3.52], [2.23, 8.02, 9.4], [0.13, 7.82, 10.85], [0.1, 8.12, 3.85], [6.27, 7.48, 0.73], [3.14, 8.49, 3.89], [6.18, 6.54, 5.69], [4.82, 0.97, 10.76]], "C": [[10.18, 3.57, 6.5], [1.02, 7.17, 9.82], [5.55, 10.76, 10.05], [0.0, 4.04, 5.39], [8.68, 0.48, 5.82], [7.48, 2.79, 10.86], [2.11, 6.04, 8.03], [0.8, 1.34, 2.66], [4.01, 9.24, 5.0], [1.73, 7.78, 3.53], [5.38, 4.24, 10.83], [1.76, 9.84, 6.89], [8.99, 1.19, 1.15], [4.15, 8.62, 2.65], [6.71, 3.76, 10.16], [9.54, 2.93, 8.74], [4.86, 7.57, 10.87], [7.86, 10.65, 8.14], [2.35, 3.21, 10.0], [10.76, 6.33, 3.44], [7.56, 0.52, 1.44], [4.21, 5.48, 2.63], [9.95, 2.57, 10.03], [1.14, 5.88, 9.22], [8.65, 3.72, 6.58], [8.85, 2.28, 0.04], [8.09, 6.33, 2.17], [8.65, 5.2, 2.8], [9.79, 8.84, 4.6], [1.86, 7.38, 1.99], [6.71, 6.33, 1.67], [4.74, 9.34, 7.91], [5.3, 6.09, 8.35], [6.65, 3.34, 2.63], [0.57, 7.52, 1.41], [7.35, 8.56, 0.54], [10.12, 4.02, 4.2], [9.76, 8.7, 10.74], [7.94, 4.9, 6.02], [6.85, 5.52, 6.58], [2.75, 7.3, 8.12], [0.89, 2.45, 8.19], [2.25, 4.95, 7.15], [1.99, 1.04, 2.64], [10.6, 2.96, 7.74], [0.57, 9.59, 6.86], [10.41, 7.3, 2.34], [9.17, 2.95, 3.83], [8.61, 10.51, 6.88], [6.29, 5.25, 7.9], [8.33, 10.27, 9.4], [9.9, 5.21, 3.44], [8.7, 8.26, 0.77], [9.03, 7.32, 1.81], [9.55, 9.56, 9.66], [2.78, 9.19, 10.38], [1.01, 6.61, 4.24], [4.6, 1.55, 1.27], [5.88, 7.24, 4.52]], "H": [[8.92, 8.18, 4.41], [9.47, 7.79, 7.21], [0.25, 5.25, 9.08], [10.38, 9.64, 8.95], [9.66, 0.42, 0.75], [2.12, 10.06, 10.45], [8.26, 5.3, 5.07]], "Si": [[9.78, 9.05, 6.49], [6.89, 10.79, 3.2], [3.82, 0.82, 2.87], [5.91, 10.86, 8.18], [5.7, 4.72, 1.75], [3.37, 8.24, 1.02], [4.51, 9.22, 9.77], [2.41, 5.03, 10.4], [5.24, 7.08, 2.89], [4.07, 2.78, 10.75], [7.15, 10.3, 10.86], [4.15, 1.52, 6.95], [3.24, 4.38, 3.84], [9.07, 10.56, 4.16], [4.6, 5.85, 10.04], [2.49, 5.49, 1.82], [6.5, 2.02, 1.34], [4.14, 2.34, 4.69], [3.54, 10.12, 6.63], [4.51, 7.53, 7.43], [1.61, 5.12, 5.38], [6.33, 2.17, 4.09], [2.54, 3.16, 7.98], [9.88, 1.44, 2.84], [8.24, 2.26, 5.41]]}}, "density": {"method": "It's an input.", "g_per_cm3": 2.0}, "pressure": {"method": "The static pressure at that density, in r²SCAN+rVV10 by our DFT code.", "known_error": "It was within 1.5 GPa of VASP's in 19 films. It depends on the quench, and isn't a prediction of a deposited film's stress.", "gpa": -3.0}, "thermal_conductivity": {"method": "Calculated by the harmonic theory of Allen and Feldman, in r²SCAN+rVV10 without spin, by our plane-wave PAW DFT code. That relaxed the cell's atoms again at its volume, to 0.003 eV/Å, and found its force constants by perturbation theory, at 500 eV and the k-point (¼, ¼, ¼). They were interpolated to 4×4×4 wavevectors. The long-ranged forces of the Born charges are left out in this cell, where the filled and empty levels at that k-point, which may be a defect's, lie within 0.5 eV, and the levels there are smeared by 0.05 eV. A mode's diffusivity sums its couplings to the others by the heat flux, and we gave that sum's delta function a Gaussian's standard deviation of 1.9 meV, which is four spacings of the lower half of the modes. The modes have Bose–Einstein statistics, and the structure is frozen at every temperature. Anharmonicity, the long free paths of sound waves, any electrons' heat and a film's interfaces are left out.", "known_error": "It failed its check, and can read far too low. For 17 films of silicon nitride, silicon and carbon at room temperature, it gave a median 0.7 of the measured value, and 0.4 to 1.0 for eight in ten. It told them apart no better than one constant does. Hydrogenated silicon came out at a third of the measured value, and a bulk diamond-like carbon at under a tenth. Three carbon films read 0.8 to 1.5 at room temperature, and 0.4 to 0.9 at 100 K.", "cautions": ["Some of these results are doubtful; see the notes after them."], "at_300_k_w_per_m_k": 0.879, "along_x_y_and_z_at_300_k_w_per_m_k": [0.967, 0.689, 0.982], "by_temperature_w_per_m_k": {"100 K": 0.369, "150 K": 0.565, "200 K": 0.707, "250 K": 0.807, "300 K": 0.879, "400 K": 0.97, "500 K": 1.02, "600 K": 1.05}, "notes_on_the_results": {"cautions": ["In this cell, halving or doubling the Gaussian changes the value at 100 K by 12%."]}}, "notes_on_the_results": {"remarks": ["1 of the 6 melts ended with crystallites or stacked layers, and is left out.", "The cells that count have small voids, as 2% of their volume lies over 2.5 Å from any atom."]}, "run_times": ["r²SCAN+rVV10 relaxation, perturbation theory and Allen–Feldman sums in our DFT code (104 atoms): 471 s on 16 vCPUs (AMD EPYC)."]}